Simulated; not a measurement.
{"formula": "AgBi2VO6", "space_group": "R3", "property": "large polarons", "method": {"name": "r²SCAN, by Fröhlich's model and Feynman's solution of it, from the band masses, the Born charges and the vibrations at Γ", "program": "dft", "known_error": "In our tests on six simple semiconductors and halides, the electrons' coupling lay within 20% of the value that follows from measurements in five (listed by Devreese, arXiv:cond-mat/0004497) and was half of it in CuCl (whose measured phonon we took from memory), and holes, edges of d or f bands and compounds of Pb, Bi or Po weren't tested."}, "notes": ["Spin–orbit coupling is left out. Where an edge is made of the levels of Bi, other than s levels, it can change that carrier's mass severalfold, and the other values change with the mass.", "Masses are in electron masses, at the polar phonons' energy from each band edge, and α is the Fröhlich coupling. The model leaves out short-range forces, which can trap a carrier whatever its α.", "Here k is in the reciprocal vectors of the cell that is given.", "The remaining notes are on the crystal's structure and ground state.", "r²SCAN puts Cu's and Ag's filled d levels too high, so such a compound's gap is typically 0.8 to 1.5 eV too narrow, and can close.", "With spin–orbit coupling a gap in r²SCAN is usually too narrow, so it needn't be nearer the real one than the gap without."], "caution": "Some of these results are doubtful; see the notes after them.", "values": {"electron_frohlich_coupling": 2.42, "electron_polaron_binding_meV": 130, "electron_polaron_mass_m_e": 3.5, "hole_frohlich_coupling": 2.61, "hole_polaron_binding_meV": 140, "hole_polaron_mass_m_e": 3.7, "mean_longitudinal_polar_phonon_meV": 52}, "structure": {"cell": {"a": 5.808, "c": 14.346}, "sites": [["Ag", "3a", 0, 0, 0], ["Bi", "3a", 0, 0, 0.2533], ["Bi", "3a", 0, 0, 0.75], ["V", "3a", 0, 0, 0.4692], ["O", "9b", 0.0064, 0.7453, 0.3638], ["O", "9b", 0.0592, 0.2946, 0.5225]], "relaxed_in": "r²SCAN", "starting_structure": "a calculated one from the Alexandria database"}, "ground_state": {"method": "r²SCAN", "program": "dft", "energy_above_hull_meV_per_atom": 89, "magnetic_order": "none"}, "notes_on_the_results": {"notes": ["ε∞ is 7.12 and ε₀ is 33.4, and 1/ε∞ − 1/ε₀, as a mean over directions, is 0.110. The longitudinal polar modes that screen most lie between 28 and 91 meV. One mean stands for them only roughly.", "Electrons, at a point near k = (0.32, −0.16, 1.25): the conductivity mass is 2.1, and α uses ⟨√m⟩² = 1.7. Summed over the polar modes, α is 2.42, and with a mean phonon of 52 meV the length √(ħ/2mω) is 6.5 Å. The polaron is bound by 130 meV, and its mass is 3.5.", "Holes, at a point near k = (0.28, 0, 0.45): the conductivity mass is 1.9, and α uses ⟨√m⟩² = 2.0. Summed over the polar modes, α is 2.61, and with a mean phonon of 52 meV the length √(ħ/2mω) is 6.1 Å. The polaron is bound by 140 meV, and its mass is 3.7. With the band's anisotropy, the coupling adds to the polaron's mass, to first order, as α = 3.18 would in a round band. By direction and band, the masses run from about 0.84 to 6.0 or more, so one mass stands for them only roughly. The band is no ellipsoid, and by a rough estimate its warping could change the polaron's mass by a tenth to a fifth.", "Each band within 0.12 eV of an edge is calculated out to 0.4 Å⁻¹ from it, and interpolated smoothly between the calculated directions. The conductivity mass is from the carriers' mean squared speed in those bands, by Boltzmann's weights. Their kT is set to two fifths of the phonons' energy, so that a parabolic band's current would be carried at that energy.", "For the coupling and the range of masses, a band is taken as a parabola in each direction, which understates α and the polaron's mass where it flattens further out. Where it doesn't reach the phonons' energy, the parabola is fitted where it comes nearest to that, and is rough. In the coupling, a split-off band counts by its Boltzmann factor at 300 K, or is left out if it's over 0.04 eV away and flat in some direction. A polaron's mass is the conductivity mass times the factor that Feynman's whole solution gives for the ellipsoid that best fits its band.", "The stiffness against its softest strain is too small, or too uncertain, to tell whether the structure is mechanically stable.", "The remaining notes are on the crystal's structure and ground state.", "By learned potentials' estimate, a mixture with Bi₃VO₇ (from OQMD, space group P-1), which is large and not calculated here, lies about 6 meV per atom below the lowest calculated mixture of competing phases. That is too little for an estimate to count, so the energy above the hull may be too low. The estimate rests on a structure that a learned potential relaxed, and DFT didn't."]}, "run_times": {"this_property": ["r²SCAN DFPT Γ-point phonons, permittivity and Born charges with their ground state (10 atoms, 5×5×5 k-mesh, further k-points of its own for the field's response): 31 s on 16 vCPUs (Intel Xeon).", "r²SCAN single point with band energies, 2 runs (10 atoms, 4×4×4 k-mesh, bands at 393 k-points): 18 to 29 s each on 16 vCPUs (Intel Xeon).", "r²SCAN single point with band energies, 2 runs (10 atoms, 4×4×4 k-mesh, bands at 1 k-point): 11 to 13 s each on 4 vCPUs (Intel Xeon).", "Together these used 22 vCPU-minutes."]}}